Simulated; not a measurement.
{"formula": "NbRuB", "space_group": "Pmma", "property": "relaxed structure and formation energy", "method": {"name": "r²SCAN", "program": "dft", "known_error": "On alloys and other crystals with few anions or none in our tests, it missed measured formation enthalpies by 0.05 eV per atom and volumes by 1.5% on average. Its competing phases and elements may have used one too. Put on one zero, their energies agreed within 0.13 meV per atom in nine of ten, but about one magnetic run in fifty ended in another state."}, "notes": ["A learned potential took the relaxation's first steps, and DFT finished it. No distortion of lower symmetry was looked for, except any that an order of spins or orbitals brings, so the crystal may be unstable against one.", "The hull is built from a list of measured and predicted phases of these elements, in the same method. Most of those were relaxed by a learned potential and then loosely by DFT, which in a few left the potential's cell as it was.", "In our tests the cohesive energies of 22 transition metals missed by 0.4 eV per atom on average, and a compound carries its elements' errors in proportion.", "The states at the Fermi level are averaged over about 0.1 eV.", "A label such as Nb1 counts that element's sites, in the structure's order.", "The formation energy is relative to bcc Nb, hcp Ru and α-rhombohedral B."], "caution": "Some of these results are doubtful; see the notes after them.", "values": {"formation_energy_eV_per_atom": -0.627, "energy_above_hull_meV_per_atom": 9, "cohesive_energy_eV_per_atom": 6.93, "band_gap_eV": 0.0, "states_at_fermi_level_per_eV_per_atom": 0.52, "unenhanced_sommerfeld_coefficient_mJ_per_K2_per_mol_of_atoms": 1.23, "density_g_per_cm3": 9.32, "volume_Å3_per_atom": 12.16, "magnetic_order": "none", "dimensions_of_bonding": 3, "is_polar": false, "nearest_neighbours_Å": {"B–B": 1.91, "Ru–B": 2.22, "Nb–B": 2.37}, "neighbours": {"Nb1": "5 B (4 at 2.48 and 1 at 2.58 Å), 6 Ru (2 at 2.71 and 4 at 2.76 Å) and 6 Nb (2 at 3.15, 2 at 3.24 and 2 at 3.25 Å)", "Nb2": "5 B (2 at 2.37, 2 at 2.38 and 1 at 2.68 Å), 6 Ru (4 at 2.75 and 2 at 2.87 Å) and 5 Nb at 3.00 to 3.25 Å", "Ru1": "4 B (2 at 2.23 and 2 at 2.43 Å), 6 Nb (2 at 2.71 and 4 at 2.75 Å) and 4 Ru (2 at 2.72 and 2 at 3.15 Å)", "Ru2": "3 B (2 at 2.22 and 1 at 2.45 Å), 5 Ru (2 at 2.72, 1 at 2.89 and 2 at 3.15 Å) and 6 Nb (2 at 2.75, 2 at 2.76 and 2 at 2.87 Å)", "B1": "6 Ru (4 at 2.22 and 2 at 2.23 Å) and 3 Nb (1 at 2.58 and 2 at 2.68 Å)", "B2": "1 B at 1.91 Å, 6 Nb (2 at 2.37, 2 at 2.38 and 2 at 2.48 Å) and 2 Ru at 2.43 and 2.45 Å"}, "lowest_mixture_of_other_formulas": [{"formula": "Nb7Ru6B8", "space_group": "P6/m", "share_of_atoms": 0.636, "formation_energy_eV_per_atom": -0.673, "structure_is_from": "the Materials Project"}, {"formula": "Nb3Ru5B2", "space_group": "P4/mbm", "share_of_atoms": 0.303, "formation_energy_eV_per_atom": -0.517, "structure_is_from": "the Materials Project"}, {"formula": "NbB", "space_group": "Cmcm", "share_of_atoms": 0.061, "formation_energy_eV_per_atom": -0.851, "structure_is_from": "the Materials Project"}], "energy_above_that_mixture_meV_per_atom": 9}, "structure": {"cell": {"a": 10.908, "b": 3.149, "c": 6.369}, "sites": [["Nb", "2e", 0.25, 0, 0.1434], ["Nb", "4i", 0.0439, 0, 0.7771], ["Ru", "2f", 0.25, 0.5, 0.7966], ["Ru", "4j", 0.1254, 0.5, 0.4273], ["B", "2e", 0.25, 0, 0.5491], ["B", "4j", 0.0826, 0.5, 0.0493]], "relaxed_in": "r²SCAN", "before_relaxation": {"source": "a calculated one from the Materials Project", "space_group": "Pmma", "cell": {"a": 10.961, "b": 3.175, "c": 6.411}, "sites": [["Nb", "2e", 0.25, 0, 0.1433], ["Nb", "4i", 0.0437, 0, 0.778], ["Ru", "2f", 0.25, 0.5, 0.7961], ["Ru", "4j", 0.1254, 0.5, 0.4279], ["B", "2e", 0.25, 0, 0.5486], ["B", "4j", 0.0826, 0.5, 0.0488]]}}, "measured": ["The measured Debye temperature is 468 K, from the low-temperature heat capacity (quoted by Tian and Chen, Scientific Reports, 2016).", "The measured electron–phonon coupling is 0.544, by McMillan's formula from the critical temperature (quoted by Tian and Chen, Scientific Reports, 2016).", "The measured superconducting critical temperature is 3.1 K (quoted by Tian and Chen, Scientific Reports, 2016)."], "notes_on_the_results": {"notes": ["Learned potentials relaxed some other structures of this formula and put them higher, and DFT didn't calculate them, so one may still be lower. The nearest is in space group P-62m, and is estimated to lie about 45 meV per atom higher.", "The relaxed crystal is itself among the listed phases, one from the Materials Project, and the Materials Project or the COD lists a sample in its space group.", "No lower state came from starting with parallel or opposed spins."]}, "run_times": {"relaxation_and_ground_state": ["r²SCAN single point (18 atoms, 48 k-points, spin-polarised): 3 s on one H100 GPU.", "r²SCAN single point, 9 runs: from 12 s (18 atoms, 144 k-points, light settings) to 91 s (36 atoms, 96 k-points, spin-polarised, light settings) on 4 vCPUs, summing to 6.3 min.", "r²SCAN single point, 3 runs (spin-polarised, light settings): from 13 s (18 atoms, 162 k-points) to 23 s (36 atoms, 96 k-points) on 16 vCPUs, summing to 51 s.", "r²SCAN relaxation, 2 runs (18 atoms): 14 s (180 k-points, 8 steps) and 15 s (384 k-points, 5 steps) on 16 vCPUs.", "r²SCAN single point with band energies (18 atoms, 210 k-points, bands at 210 k-points): 44 s on 4 vCPUs (Intel Xeon 6975P-C).", "Together these used 50 vCPU-minutes and 3 s of an H100."]}}